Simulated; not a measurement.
{"formula": "RbBa2OsO5", "space_group": "Immm", "property": "magnetic ground state among collinear orders", "method": {"name": "r²SCAN", "program": "dft", "known_error": "On insulators without a U in our tests, it told rightly whether a magnet has a net moment or is an antiferromagnet in 124 of 135, missed measured ordered moments by 0.4 μB on average, and gave an order to 9 of 22 that really have none. Its competing phases and elements may have used any of our builds. Put on one zero, their energies agreed within 0.13 meV per atom in nine of ten, but about one magnetic run in fifty ended in another state."}, "notes": ["The moments are spins alone, and a site's is that within a sphere whose radius is about 0.4 of its atom's shortest bond. That holds only a third to three quarters of a 4d or 5d ion's spin.", "A label such as O2 counts that element's sites, in the structure's order.", "The values with spin–orbit coupling rest on a further run, with no atom moved and the spins started along c. All the others leave it out.", "With spin–orbit coupling a gap in r²SCAN is usually too narrow, so it needn't be nearer the real one than the gap without.", "The magnetic orders were compared without spin–orbit coupling, which is strong on Os, and can change which is lowest."], "caution": "Some of these results are doubtful; see the notes after them.", "structure": {"cell": {"a": 3.946, "b": 6.488, "c": 12.027}, "sites": [["Rb", "2a", 0, 0, 0], ["Ba", "4j", 0.5, 0, 0.2753], ["Os", "2c", 0.5, 0.5, 0], ["O", "2d", 0.5, 0, 0.5], ["O", "8l", 0, 0.2095, 0.3791]], "relaxed_in": "r²SCAN", "starting_structure": "a calculated one from the Alexandria database"}, "values": {"magnetic_order": "antiferromagnetic", "kind_of_order_is_decided_in_this_method": true, "net_moment_μB_per_formula_unit": 0.0, "site_moments_μB": {"Os": [1.24, -1.24], "O2": [0.12, -0.12]}, "with_spin_orbit": {"sizes_of_spin_moments_μB": {"Os": 1.2}}, "without_it_on_the_same_k_points": {"sizes_of_spin_moments_μB": {"Os": 1.24}}, "list_of_orders": [{"order": "the ground state's order (spins opposed in all of the Os–Os pairs at 4.02 Å, all at 6.48 Å and half at 7.09 Å)", "energy_meV_per_magnetic_atom": -149}, {"order": "spins opposed in all of the Os–Os pairs at 4.02 Å, half at 6.48 Å and half at 7.09 Å", "energy_meV_per_magnetic_atom": -147}, {"order": "spins opposed in all of the Os–Os pairs at 4.02 Å, none at 6.48 Å and half at 7.09 Å", "energy_meV_per_magnetic_atom": -146}, {"order": "spins opposed in none of the Os–Os pairs at 4.02 Å, all at 6.48 Å and half at 7.09 Å", "energy_meV_per_magnetic_atom": -2.7}, {"order": "parallel spins", "energy_meV_per_magnetic_atom": 0}]}, "ground_state": {"method": "r²SCAN", "program": "dft", "energy_above_hull_meV_per_atom": 14}, "notes_on_the_results": {"notes": ["By their coarse meshes of k-points, the list's energies can be several meV off.", "Spins are opposed in all of the Os–Os pairs at 3.95 Å. The spins form alternating (110) layers, 3.4 Å apart. The pairs that O bridges at over 140° are Os–O–Os at 3.95 Å (180°), all opposed.", "This is the lowest state found from seven collinear starts. The list's distances and energies, per Os, are from rougher runs with fewer k-points, on the structure relaxed from parallel spins. With the two compared states relaxed and with the full k-points, this state lies 172 meV per Os below parallel spins. The list leaves out further states, from +1.1 up.", "Without a U, the gap in r²SCAN of a compound with moments on an open d shell can be several times too narrow."]}}